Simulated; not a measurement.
{"formula": "SbP2O7", "space_group": "P2_1/c", "property": "band gap", "method": {"name": "HSE06, without phonons or spin–orbit coupling, but for the values that name the coupling", "program": "dft"}, "notes": ["The change that spin–orbit coupling makes to the gap is from HSE06 made self-consistent with it.", "Coordinates of k are in the reciprocal axes of the conventional cell."], "caution": "The crystal's structure or ground state is in some doubt; see the notes after the results.", "values": {"band_gap_eV": 4.22, "gap_type": "indirect", "valence_top_at": "zone-boundary point k = (0.5, 0.5, −0.5)", "conduction_bottom_at": "Γ", "least_direct_gap_eV": 4.26, "least_direct_gap_at": "Γ", "band_gap_with_spin_orbit_eV": 4.22, "least_direct_gap_with_spin_orbit_eV": 4.26}, "structure": {"cell": {"a": 8.114, "b": 15.854, "c": 8.277, "beta": 90.04}, "sites": [["Sb", "4e", 0.1302, 0.1288, 0.4875], ["Sb", "4e", 0.3481, 0.6322, 0.5379], ["P", "4e", 0.0428, 0.1702, 0.8859], ["P", "4e", 0.2471, 0.5898, 0.1524], ["P", "4e", 0.2826, 0.0732, 0.0675], ["P", "4e", 0.4649, 0.6704, 0.9145], ["O", "4e", 0.0168, 0.1609, 0.7063], ["O", "4e", 0.1224, 0.6726, 0.522], ["O", "4e", 0.1275, 0.6601, 0.1179], ["O", "4e", 0.1277, 0.0864, 0.9509], ["O", "4e", 0.1505, 0.2428, 0.939], ["O", "4e", 0.1795, 0.5032, 0.1421], ["O", "4e", 0.2662, 0.5215, 0.6111], ["O", "4e", 0.2801, 0.1289, 0.21], ["O", "4e", 0.3465, 0.6051, 0.3114], ["O", "4e", 0.3566, 0.1553, 0.6193], ["O", "4e", 0.3547, 0.6671, 0.7637], ["O", "4e", 0.4003, 0.5972, 0.0263], ["O", "4e", 0.4295, 0.085, 0.9494], ["O", "4e", 0.4366, 0.7454, 0.4996]], "relaxed_in": "r²SCAN", "starting_structure": "a measured one from the Crystallography Open Database"}, "ground_state": {"method": "r²SCAN", "program": "dft", "energy_above_hull_meV_per_atom": 0, "band_gap_eV": 3.31, "band_gap_with_spin_orbit_eV": 3.31, "magnetic_order": "none"}, "notes_on_the_results": {"notes": ["The remaining notes are on the crystal's structure and ground state.", "The crystal's relaxation moved far from the starting structure."], "on_the_method": {"known_error": "In our tests on crystals other than halides to which it gave 4 to 6 eV, HSE06 missed 14 measured band gaps by 0.4 eV on average, nearly always too narrow, and 28 edges of absorption by as much, either way."}}, "run_times": {"this_property": ["HSE06 single point with band energies, 2 runs (80 atoms): 60 s (4 k-points, bands at 1 k-point) and 2.0 min (6 k-points, bands at 6 k-points) on 32 vCPUs (AMD EPYC).", "HSE06+SOC single point with band energies (80 atoms, 4 k-points, bands at 1 k-point): 6.7 min on 16 vCPUs (AMD EPYC).", "Together these used 3.4 vCPU-hours."]}}